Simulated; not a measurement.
{"formula": "K2SrV3F12", "space_group": "C2/m", "property": "refractive index and optical absorption", "method": {"name": "r²SCAN+U by independent particles, moved to HSE06's gap, without excitons, local fields, phonons or spin–orbit coupling", "program": "dft", "known_error": "We have no test on magnets, and in our tests on 54 other crystals with direct gaps over 1.2 eV, it missed the refractive index measured below the gap by 3% on average."}, "notes": ["HSE06 can hold up moments and open a false gap in a compound that is really a metal, as many with one d electron or a mixed valence are.", "The onsets share the error of HSE06's gap. In our tests on 44 magnetic insulators of 3d metals, HSE06 missed the measured gap, mostly an edge of absorption, by 0.7 eV on average, and was usually too wide.", "Coordinates of k are in the reciprocal axes of the conventional cell.", "The remaining notes are on the crystal's structure and ground state.", "In our tests on five chlorides and bromides, the gap in r²SCAN with a U was up to 1.5 eV too narrow. We have tested no fluoride, whose gap may be several eV too narrow.", "r²SCAN+U can choose the wrong magnetic order, or give one to a crystal that really has none.", "With a U, an order of the d orbitals can distort a crystal far more than it really does."], "caution": "Some of these results are doubtful; see the notes after them.", "values": {"refractive_index_at_long_wavelengths": 1.96, "electronic_permittivity": 3.83, "refractive_index_at_589_nm": 1.27, "refractive_index_at_589_nm_by_polarisation": {"at 49° from c": 0.96, "along b": 1.29, "at 10° from a": 1.49}, "birefringence_at_long_wavelengths": 0.967, "birefringence_at_589_nm": 0.522, "abbe_number": null, "onset_of_direct_absorption_at_1_per_μm_eV": 0.94, "onset_above_band_gap_eV": 0.01, "onset_of_direct_absorption_at_10_per_μm_eV": 0.96, "direct_absorption_at_589_nm_per_μm": 0, "efficiency_of_an_ideal_solar_cell_0.5_μm_thick_by_direct_absorption_percent": 14.2}, "structure": {"cell": {"a": 12.542, "b": 7.478, "c": 8.029, "beta": 128.8}, "sites": [["K", "4i", 0.3601, 0, 0.7087], ["Sr", "2a", 0, 0, 0], ["V", "2c", 0, 0, 0.5], ["V", "4e", 0.25, 0.25, 0], ["F", "4i", 0.0965, 0, 0.3671], ["F", "4i", 0.2308, 0, 0.0741], ["F", "8j", 0.0866, 0.2971, 0.9639], ["F", "8j", 0.1427, 0.1873, 0.7014]], "relaxed_in": "r²SCAN+U (U = 1 eV on V)", "starting_structure": "a calculated one from the Alexandria database"}, "ground_state": {"method": "r²SCAN+U", "program": "dft", "energy_above_hull_meV_per_atom": 26, "magnetic_order": "ferromagnetic", "kind_of_order_is_decided_in_this_method": false}, "notes_on_the_results": {"notes": ["Every transition is moved up by 0.68 eV, which makes the least direct gap 0.94 eV, as in HSE06. That is also its band gap, to within 0.02 eV.", "The transition across r²SCAN+U's least direct gap, at the zone-boundary point k = (1, 0, 0), is weak: its Kane energy 2|p|²/m is 0.11 eV, as a mean over polarisations. No transition at that point up to 3.0 eV higher has a mean Kane energy of 1 eV. But absorption is strong just above that gap, so the transition across the least direct gap doesn't describe the edge.", "Some polarisation reaches 1 per μm at 0.94 eV, but from 1.65 to 2.55 eV none does, and only at 5.86 eV do they all. The first polarisation lies at 50° from c and the last at 17° from a, 84° apart. In between, the strongest absorption falls back to 0.00 per μm, at 1.79 eV.", "Up to 8 eV, the mean ε₂, smoothed by 0.1 eV, has peaks of 8.9 at 1.0 eV, 0.39 at 3.7 eV and 0.42 at 6.6 eV.", "The mean index rises by 0.1918 from 656 to 486 nm, for an Abbe number of 1.4, which doesn't count, since the crystal absorbs at or near those wavelengths.", "Sunlight (AM1.5G) offers 51.7 mA/cm² above the band gap of 0.93 eV, of which a film 500 nm thick on a mirror, with no reflection at its front, absorbs 24.7. With only the radiative loss of a perfect absorber with that gap, a film's efficiency would be 14.2%. That is as uncertain as the absorption near the edge.", "The shift exceeds the gap that it corrects, so the strength of the absorption near the edge is uncertain. Where that absorption is strong, the index is uncertain too, even at long wavelengths. In a magnet one shift for all transitions is crude, and those within an ion's own shell, which colour many such crystals, are missing.", "A weaker band lies below the main absorption, and the onset at 1 per μm may be either's.", "The remaining notes are on the crystal's structure and ground state.", "The crystal's relaxation moved far from the starting structure.", "The crystal's relaxation began in space group R-3m with 18 atoms in the primitive cell, and didn't keep that symmetry.", "The magnetic order is undecided, since the lowest states are too close to rank with confidence."]}, "run_times": {"this_property": ["HSE06 single point with band energies, 3 runs (18 atoms, 3×3×3 k-mesh, spin-polarised): from 65 s to 2.1 min (both of those: bands at 7 k-points) on 16 vCPUs (Intel Xeon), summing to 4.3 min.", "PBEsol+U single point, 2 runs (18 atoms, 2×2×2 k-mesh, spin-polarised): 9 to 20 s each on 4 vCPUs (Intel Xeon).", "PBEsol+U search for the lowest filling of the orbitals (18 atoms, 2×2×2 k-mesh, spin-polarised, light settings): 1.9 min on 4 vCPUs (Intel Xeon).", "r²SCAN+U single point with independent-particle optics (18 atoms, 144 k-points, 72-point k-mesh for the optics, 159 bands, k·p interpolation between the k-points, spin-polarised): 75 s on 16 vCPUs (Intel Xeon).", "r²SCAN+U single point with independent-particle optics (18 atoms, 144 k-points, 1 k-point for the optics, 42 empty bands, spin-polarised): 39 s on 16 vCPUs (AMD EPYC).", "Together these used 1.8 vCPU-hours."]}}